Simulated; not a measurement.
{"formula": "LaMg4Ni2", "space_group": "P4_2/mnm", "property": "orbital make-up of the electronic states", "method": {"name": "r²SCAN, with Löwdin's projections of the states", "program": "our DFT code", "known_error": "In our tests on 61 crystals, our DFT code and VASP agreed within 0.05 eV on a centre and 1 point on a share nine times in ten, but another choice of orbitals often changes a share by 10 to 60% of itself, and typically moves a centre by 0.1 eV, or by 0.3 for an early metal's d and 0.7 for a metal's p."}, "notes": ["Our DFT code projects the states on free atoms' orbitals, made orthogonal by Löwdin's method, and our own script averages over energy, so counts and shares are approximate.", "A shell's centre is the mean energy of the middle 80% of its filled states, over all its element's atoms, and its marks are the means around their 10% and 90% points. Its count includes its share of the bonds, so a formally empty shell has one too.", "Energies are from the Fermi level, and states are counted down to −12 eV, or −17 for La 5d. A shell may have gaps between its marks, so its centre is a mean and needn't be a level. Weight in a distant band can pull a mark far out, and the centre too.", "Densities of states are of both spins, and are converged to about 5%, except beside narrow peaks and in dips. Those at the Fermi level are averaged over about 0.1 eV, so beside a steep edge they take in its tail.", "The d shell of La is wide enough to take in part of the neighbours' states, so its weight in the filled states and at the Fermi level can be too high.", "The f shell of La is empty in the free atom, so its count is mixed in from other states, and its weight in the filled states and at the Fermi level depends much on the projection."], "caution": "Some of these results are doubtful; see the notes after them.", "structure": {"cell": {"a": 8.773, "c": 3.641}, "sites": [["La", "2a", 0, 0, 0], ["Mg", "8i", 0.1658, 0.6008, 0], ["Ni", "4f", 0.3242, 0.3242, 0]], "relaxed_in": "r²SCAN", "starting_structure": "a calculated one from the Alexandria database"}, "values": {"filled_shells": {"La 5d": {"electrons_per_atom": 2.9, "centre_eV": -1.98, "lower_mark_eV": -4.0, "upper_mark_eV": -0.3}, "La 4f": {"electrons_per_atom": 0.2, "centre_eV": -1.4, "lower_mark_eV": -2.3, "upper_mark_eV": -0.3}, "Ni 3d": {"electrons_per_atom": 9.0, "centre_eV": -1.71, "lower_mark_eV": -2.3, "upper_mark_eV": -1.1}}, "states_at_the_fermi_level_per_eV_per_atom": 0.5, "mean_states_per_eV_per_atom_in_ranges_from_the_fermi_level": {"−1.5 to 0 eV": 0.76, "−0.3 to 0 eV": 0.49, "0 to 0.3 eV": 0.61, "0 to 1.5 eV": 0.51}, "shares_at_the_fermi_level_percent": {"La 5d": 25, "Ni 3d": 21, "La 4f": 2, "the rest": 51}, "states_at_the_fermi_level_per_eV_per_atom_of_its_element": {"La 5d": 0.88, "La 4f": 0.074, "Ni 3d": 0.37}}, "ground_state": {"method": "r²SCAN", "program": "our DFT code", "energy_above_hull_meV_per_atom": 46, "magnetic_order": "none"}, "notes_on_the_results": {"notes": ["Within 1.5 eV of the Fermi level the density of states, per eV and atom and averaged over about 0.1 eV, is highest (3.12) at the lower end of that range. Within 1.5 eV of the Fermi level it is lowest (0.36) at the upper end of that range.", "The rest of the states lies in shells that aren't named, such as most elements' outer s, or in no orbital, as between the atoms. At the Fermi level it is so large that the named shells are a poor description. Most metals' empty p shells aren't projected on, so their neighbours' counts and shares take in part of that weight."]}, "run_times": {"this_property": ["Our DFT code, r²SCAN single point with density of states (14 atoms, 160 k-points, 1,152-point k-mesh for the density of states): 31 s on 16 vCPUs (AMD EPYC)."]}}